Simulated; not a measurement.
{"formula": "ZrTa(PO4)3", "space_group": "R3c", "property": "relaxed structure and formation energy", "method": {"name": "r²SCAN", "program": "dft", "known_error": "On oxides and halides in our tests, it missed measured formation enthalpies by 0.07 eV per atom and volumes by 1% on average. Its competing phases and elements may have used any of our builds. Put on one zero, their energies agreed within 0.13 meV per atom in nine of ten, but about one magnetic run in fifty ended in another state."}, "notes": ["A learned potential took the relaxation's first steps, and DFT finished it. No distortion of lower symmetry was looked for, except any that an order of spins or orbitals brings, so the crystal may be unstable against one.", "The values with spin–orbit coupling rest on a further run, with no atom moved. All the others leave it out.", "The hull is built from a list of measured and predicted phases of these elements, in the same method. Most of those were relaxed by a learned potential and then loosely by DFT, which in a few left the potential's cell as it was.", "In our tests the cohesive energies of 22 transition metals missed by 0.4 eV per atom on average, and a compound carries its elements' errors in proportion.", "A label such as O1 counts that element's sites, in the structure's order.", "Our list of phases has no other structure of this formula, so none was compared.", "In a wide-gap oxide of Ti, V, Nb, Ta, Mo or W, the gap in r²SCAN is typically 0 to 15% below the measured edge of absorption, by our tests.", "With spin–orbit coupling a gap in r²SCAN is usually too narrow, so it needn't be nearer the real one than the gap without."], "structure": {"cell": {"a": 8.803, "c": 22.515}, "sites": [["Zr", "6a", 0, 0, -0.0003], ["Ta", "6a", 0, 0, 0.2171], ["P", "18b", 0.0585, 0.3797, 0.2767], ["O", "18b", 0.0198, 0.1953, 0.5556], ["O", "18b", 0.047, 0.1998, 0.2671], ["O", "18b", 0.1411, 0.458, 0.6201], ["O", "18b", 0.1759, 0.466, 0.3317]], "relaxed_in": "r²SCAN", "before_relaxation": {"source": "a guess, made by putting other elements into another crystal's structure, and relaxing or resizing it with learned potentials", "space_group": "R3c", "cell": {"a": 8.797, "c": 22.575}, "sites": [["Zr", "6a", 0, 0, 0], ["Ta", "6a", 0, 0, 0.2171], ["P", "18b", 0.0585, 0.38, 0.2767], ["O", "18b", 0.0216, 0.1965, 0.5557], ["O", "18b", 0.0482, 0.2005, 0.2668], ["O", "18b", 0.1405, 0.4584, 0.6204], ["O", "18b", 0.1764, 0.4662, 0.3315]]}}, "values": {"formation_energy_eV_per_atom": -2.849, "energy_above_hull_meV_per_atom": 0, "cohesive_energy_eV_per_atom": 6.25, "band_gap_eV": 4.35, "gap_is_direct": true, "least_direct_gap_eV": 4.35, "density_g_per_cm3": 3.67, "volume_Å3_per_atom": 14.81, "magnetic_order": "none", "formation_energy_with_spin_orbit_eV_per_atom": -2.848, "band_gap_with_spin_orbit_eV": 4.25, "least_direct_gap_with_spin_orbit_eV": 4.25, "dimensions_of_bonding": 3, "is_polar": true, "nearest_neighbours_Å": {"P–O": 1.51, "Ta–O": 1.95, "Zr–O": 2.05}, "neighbours": {"Zr": "6 O (3 at 2.05 and 3 at 2.07 Å) [ZrO₆ octahedron, angles 87 to 97°]", "Ta": "6 O (3 at 1.95 and 3 at 1.99 Å) [TaO₆ octahedron]", "P": "4 O (2 at 1.51 and 2 at 1.55 Å)", "O1 and O3": "1 P at 1.51 Å and 1 Zr at 2.05 to 2.07 Å (P–O–Zr 158°)", "O2 and O4": "1 P at 1.55 Å and 1 Ta at 1.95 to 1.99 Å (P–O–Ta 151 to 155°)"}, "lowest_mixture_of_other_formulas": [{"formula": "ZrP2O7", "space_group": "P2_1/c", "share_of_atoms": 0.588, "formation_energy_eV_per_atom": -2.859, "structure_is_by_analogy": true}, {"formula": "TaO(PO4)", "space_group": "Pnma", "share_of_atoms": 0.412, "formation_energy_eV_per_atom": -2.812, "structure_is_from": "the Materials Project"}], "energy_above_that_mixture_meV_per_atom": -9}, "notes_on_the_results": {"notes": ["Through its 6 O, Zr shares corners with 6 P. Through its 6 O, Ta shares corners with 6 P. Through its 4 O, P shares corners with 2 Zr and 2 Ta.", "The formation energy is relative to ω-Zr (lower in r²SCAN than its usual form), bcc Ta, black P (measured enthalpies usually start from red P or else from white P, which lies higher) and O₂ molecules.", "The relaxed crystal is itself among the listed phases, one built by analogy with a form of ZrNbP₃O₁₂.", "No moments survive from a start with parallel spins.", "The band gap is direct, at the zone-boundary point k = (0, 0.5, 1). Here k is in the reciprocal axes of the conventional cell."]}, "run_times": {"relaxation_and_ground_state": ["The learned potential PET-MAD, first guess at the structure, which DFT may not use (34 atoms): 12 s on 4 vCPUs (Intel Xeon).", "r²SCAN single point, 2 runs (34 atoms): 13 s (16 k-points) and 42 s (25 k-points, spin-polarised) on 4 vCPUs (AMD EPYC).", "r²SCAN single point (34 atoms, 108 k-points): 16 s on 16 vCPUs (AMD EPYC).", "r²SCAN relaxation (34 atoms, 25 k-points, 6 steps): 19 s on 16 vCPUs (AMD EPYC).", "r²SCAN single point with band energies, 2 runs (34 atoms, 25 k-points): 16 s (bands at 19 k-points) and 24 s (bands at 35 k-points) on 16 vCPUs (AMD EPYC).", "r²SCAN+SOC single point with band energies, 2 runs (34 atoms, 16 k-points): 24 s (with a search for the band edges over many further k-points) and 32 s (bands at 10 k-points) on 16 vCPUs (AMD EPYC).", "Together these used 39 vCPU-minutes."]}}